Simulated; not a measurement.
{"formula": "Li2AgZnF8", "space_group": "Cmmm", "property": "orbital make-up of the electronic states", "method": {"name": "r²SCAN, with Löwdin's projections of the states", "program": "our DFT code", "known_error": "In our tests on 61 crystals, our DFT code and VASP agreed within 0.05 eV on a centre and 1 point on a share nine times in ten, but another choice of orbitals often changes a share by 10 to 60% of itself, and typically moves a centre by 0.1 eV, or by 0.3 for an early metal's d and 0.7 for a metal's p."}, "notes": ["Our DFT code projects the states on free atoms' orbitals, made orthogonal by Löwdin's method, and our own script averages over energy, so counts and shares are approximate.", "A shell's centre is the mean energy of the middle 80% of its filled states, over all its element's atoms, and its marks are the means around their 10% and 90% points. Its count includes its share of the bonds, so a formally empty shell has one too.", "What a shell has below the lowest energy that is counted, as in the 2s bands of N, O and F, is left out, so its count can be short.", "In our tests against measurement (in arXiv:1505.05245 and arXiv:2007.11150), r²SCAN put the d states of Zn and Cd 1.6 to 3.2 eV too high.", "Energies are from the Fermi level, and states are counted down to −12 eV, or −17 for Zn 3d. A shell may have gaps between its marks, so its centre is a mean and needn't be a level. Weight in a distant band can pull a mark far out, and the centre too.", "Densities of states are of both spins, and are converged to about 5%, except beside narrow peaks and in dips. Those at the Fermi level are averaged over about 0.1 eV, so beside a steep edge they take in its tail.", "The rest of the states lies in shells that aren't named, such as most elements' outer s, or in no orbital, as between the atoms. Most metals' empty p shells aren't projected on, so their neighbours' counts and shares take in part of that weight.", "The remaining notes are on the crystal's structure and ground state.", "Without a U, r²SCAN can turn an insulating oxide or halide with moments into a metal.", "r²SCAN can give a metal moments that are too large, or that the real one lacks, and can choose the wrong order."], "caution": "The crystal's structure or ground state is in some doubt; see the notes after the results.", "values": {"filled_shells": {"Ag 4d": {"electrons_per_atom": 8.7, "centre_eV": -4.82, "lower_mark_eV": -6.6, "upper_mark_eV": -1.6}, "Zn 3d": {"electrons_per_atom": 9.9, "centre_eV": -3.68, "lower_mark_eV": -4.9, "upper_mark_eV": -1.2}, "F 2p": {"electrons_per_atom": 5.6, "centre_eV": -2.72, "lower_mark_eV": -5.2, "upper_mark_eV": -1.1}}, "states_at_the_fermi_level_per_eV_per_atom": 0.28, "mean_states_per_eV_per_atom_in_ranges_from_the_fermi_level": {"−1.5 to 0 eV": 0.64, "−0.3 to 0 eV": 0.21, "0 to 0.3 eV": 0.16, "0 to 1.5 eV": 0.17}, "shares_at_the_fermi_level_percent": {"F 2p": 62, "Zn 3d": 18, "Ag 4d": 17, "the rest": 2}, "states_at_the_fermi_level_per_eV_per_atom_of_its_element": {"Ag 4d": 0.58, "Zn 3d": 0.6, "F 2p": 0.26}}, "structure": {"cell": {"a": 6.315, "b": 6.639, "c": 6.375}, "sites": [["Li", "4k", 0, 0, 0.2721], ["Ag", "2b", 0.5, 0, 0], ["Zn", "2c", 0.5, 0, 0.5], ["F", "4g", 0.1938, 0, 0], ["F", "4h", 0.2014, 0, 0.5], ["F", "8n", 0, 0.3031, 0.2477]], "relaxed_in": "r²SCAN", "starting_structure": "a calculated one from the Alexandria database"}, "ground_state": {"method": "r²SCAN", "program": "our DFT code", "energy_above_hull_meV_per_atom": 28, "magnetic_order": "ferromagnetic", "kind_of_order_is_decided_in_this_method": false}, "notes_on_the_results": {"notes": ["Within 1.5 eV of the Fermi level the density of states, per eV and atom and averaged over about 0.1 eV, is highest (1.56) at −1.35 eV. Within 1.5 eV of the Fermi level it is lowest (0.000) at the upper end of that range.", "The remaining notes are on the crystal's structure and ground state.", "The crystal's relaxation began in space group C2/m with 12 atoms in the primitive cell, and ended within 0.03 Å of the higher symmetry of space group Cmmm.", "The magnetic order is undecided, since the lowest states are too close to rank with confidence."]}, "run_times": {"this_property": ["Our DFT code, r²SCAN single point with density of states (12 atoms, 384 k-points, 2,156-point k-mesh for the density of states, spin-polarised): 29 s on 16 vCPUs (AMD EPYC)."]}}